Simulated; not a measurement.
{"formula": "BaCaPb", "space_group": "Pnma", "property": "orbital make-up of the electronic states", "method": {"name": "r²SCAN, with Löwdin's projections of the states", "program": "our DFT code", "known_error": "In our tests on 61 crystals, our DFT code and VASP agreed within 0.05 eV on a centre and 1 point on a share nine times in ten, but another choice of orbitals often changes a share by 10 to 60% of itself, and typically moves a centre by 0.1 eV, or by 0.3 for an early metal's d and 0.7 for a metal's p."}, "notes": ["Our DFT code projects the states on free atoms' orbitals, made orthogonal by Löwdin's method, and our own script averages over energy, so counts and shares are approximate.", "A shell's centre is the mean energy of the middle 80% of its filled states, over all its element's atoms, and its marks are the means around their 10% and 90% points. Its count includes its share of the bonds, so a formally empty shell has one too.", "Energies are from the valence-band top, and states are counted down to −17 eV. A shell may have gaps between its marks, so its centre is a mean and needn't be a level. Weight in a distant band can pull a mark far out, and the centre too.", "The shares of the highest filled and the lowest empty state are means over any states that are degenerate with them. Those within 0.3 eV can differ, since a flatter band nearby can outweigh that state.", "The rest of the states lies in shells that aren't named, such as most elements' outer s, or in no orbital, as between the atoms. Most metals' empty p shells aren't projected on, so their neighbours' counts and shares take in part of that weight.", "The empty d shells of Ba and Ca are projected on for the shares, and not for the counts.", "The d shells of Ba and Ca are wide enough to take in part of the neighbours' states, so their weight in the filled states can be too high.", "These states are calculated without spin–orbit coupling, which would split Ba 5p and Pb 6p, and could mix or swap the make-up of the band edges.", "The remaining notes are on the crystal's structure and ground state.", "The ground state's two gaps alone don't show whether spin–orbit coupling has inverted the bands.", "Without spin–orbit coupling, the gap in r²SCAN of a compound of Pb, Bi or Po can be far wider than the real one, as it is in PbTe and Bi₂Te₃.", "With spin–orbit coupling a gap in r²SCAN is usually too narrow, unless the bands are inverted, so it needn't be nearer the real one than the gap without."], "structure": {"cell": {"a": 8.955, "b": 5.354, "c": 9.745}, "sites": [["Ba", "4c", 0.0208, 0.25, 0.1816], ["Ca", "4c", 0.144, 0.25, 0.5724], ["Pb", "4c", 0.2758, 0.25, 0.8927]], "relaxed_in": "r²SCAN", "starting_structure": "a calculated one from the Materials Project"}, "values": {"filled_shells": {"Ba 5p": {"electrons_per_atom": 6.0, "centre_eV": -14.02, "lower_mark_eV": -14.1, "upper_mark_eV": -13.9}, "Pb 6s": {"electrons_per_atom": 1.8, "centre_eV": -7.75, "lower_mark_eV": -7.9, "upper_mark_eV": -7.2}, "Pb 6p": {"electrons_per_atom": 4.5, "centre_eV": -0.87, "lower_mark_eV": -1.9, "upper_mark_eV": -0.3}}, "shares_within_0.3_eV_of_the_valence_band_top_percent": {"Pb 6p": 63, "Ca 3d": 17, "Ba 5d": 15, "the rest": 5}, "shares_within_0.3_eV_of_the_conduction_band_bottom_percent": {"Ba 5d": 58, "Ca 3d": 21, "Pb 6p": 9, "the rest": 11}, "shares_of_the_highest_filled_state_percent": {"Pb 6p": 70, "Ca 3d": 18, "Ba 5d": 7, "the rest": 5}, "shares_of_the_lowest_empty_state_percent": {"Ba 5d": 59, "Ca 3d": 20, "Pb 6p": 6, "the rest": 15}}, "ground_state": {"method": "r²SCAN", "program": "our DFT code", "energy_above_hull_meV_per_atom": 0, "magnetic_order": "none"}, "notes_on_the_results": {"notes": ["The highest energy at which Ba 5p holds most of the states is −13.87 eV, and the next band begins 5.65 eV above that."]}, "run_times": {"this_property": ["Our DFT code, r²SCAN single point with density of states, 2 runs (12 atoms, 72 k-points, 462-point k-mesh for the density of states): 33 to 63 s each on 16 vCPUs.", "Of these, the runs added for the analysis of the shells (methods run: r²SCAN) used 8.8 vCPU-minutes.", "Of these, the runs added for the analysis of the band edges (methods run: r²SCAN) used 17 vCPU-minutes.", "A calculation may also rest on runs that weren't added for it."]}}